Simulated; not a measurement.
{"formula": "LaYAg2Sn2", "space_group": "P3m1", "property": "surface energy and work function", "of": {"face": "(0 0 0 1)", "terminations": ["half a plane of La, with Sn at 1.78 Å beneath it as cut", "half a plane of La, with Ag at 1.77 Å beneath it as cut"]}, "method": {"name": "r²SCAN on a slab", "program": "dft", "known_error": "In our r²SCAN tests, work functions were 0.2 eV too low on average and up to 0.7 (37 faces of 16 crystals), and five elements' mean surface energies within 21% of measurement; compounds' are untested."}, "notes": ["The surface stress is rough: in our test on one face of a metal, it went from 0.8 to 1.9 N/m with the mesh and the thickness.", "The cut leaves half of one plane on each side, and a face that ends in a whole plane can have very different values.", "The cut breaks 15.3 La–Ag (3.27 to 3.70 Å), 15.3 La–Sn (3.27 to 3.55 Å), 5.1 Ag–Sn (3.55 Å) and 5.1 La–Y (3.86 to 3.90 Å) bonds per nm², for the two new faces together.", "The slab's two sides differ, so its energy and stress are their means, and any pair of numbers is in the order of the terminations.", "The slab is bare and stoichiometric. A learned potential (PET-OMat) chose its cut and starting positions, from which r²SCAN relaxed it, with its middle held. A reconstruction may have been missed, and no other thickness was tried.", "The values leave out spin–orbit coupling."], "structure": {"cell": {"a": 4.753, "c": 7.761}, "sites": [["La", "1a", 0, 0, 0], ["Y", "1a", 0, 0, 0.4971], ["Ag", "1b", "1/3", "2/3", 0.3199], ["Ag", "1c", "2/3", "1/3", 0.7715], ["Sn", "1b", "1/3", "2/3", 0.7092], ["Sn", "1c", "2/3", "1/3", 0.229]], "relaxed_in": "r²SCAN", "starting_structure": "a calculated one from the Open Quantum Materials Database", "slab": {"atoms": 24, "thickness_A": 15.5, "surface_cell": {"a": 4.75, "b": 8.23, "gamma": 90.0}}}, "values": {"mean_surface_energy_J_per_m2": 1.19, "work_function_eV": [2.12, 2.01], "mean_tensile_surface_stress_averaged_over_directions_N_per_m": 0.0, "outer_atoms_move_out_from_slab_middle_A": [{"La": -0.27}, {"La": -0.44}]}, "ground_state": {"method": "r²SCAN", "program": "dft", "energy_above_hull_meV_per_atom": 1, "magnetic_order": "none"}, "notes_on_the_results": {"notes": ["Another cut of this face gives 1.21 J/m², as the mean of its two sides."]}, "run_times": {"this_property": ["The learned potential PET-OMat, first guess at the structure, which DFT may not use (6 atoms): 13 s on 4 vCPUs (AMD EPYC).", "The learned potential PET-OMat, screening and relaxations of candidate slabs, 3 runs (at most 112 atoms): from 28 s (1 face) to 2.9 min (12 faces) on 16 vCPUs, summing to 4.2 min.", "r²SCAN relaxation in a fixed cell, 7 runs (cell with vacuum): from 21 s (12 atoms, 64 k-points, 5 steps) to 3.5 min (30 atoms, 32 k-points, 5 steps) on 16 vCPUs, summing to 12 min.", "r²SCAN single point, 8 runs: from 40 s (12 atoms, 756 k-points) to 2.6 min (60 atoms, 30 k-points, cell with vacuum) on 16 vCPUs, summing to 12 min.", "r²SCAN single point, 4 runs: from 19 s (6 atoms, 1,296 k-points) to 90 s (6 atoms, 1,380 k-points) on 4 vCPUs (AMD EPYC), summing to 3.7 min.", "Together these used 7.8 vCPU-hours.", "These runs were for 7 cuts of its faces together."]}}